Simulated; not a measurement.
{"subject": "Segregation of P in place of Al to the coincidence interface of Al3Sc(111) with Ta-terminated WC-type TaN(0001)", "series": ["Guests in place of Al at the coincidence interface of Al3Sc(111) with Ta-terminated WC-type TaN(0001), in which the guest changes", "P in place of Al at the interfaces of Al3Sc (L12), in which the other material or the faces that meet changes"], "method": "Plane-wave PAW r²SCAN, at a cutoff of 510 eV, with no spin–orbit coupling, zero-point energy or entropy. The periodic cell has 156 sites and one guest for every 0.87 nm² of the interface, 10.0 Å from its images. Its size is fixed, and its second interface, whose atoms are held, is 14.3 Å away across the Al3Sc. The learned potential PET-MAD proposed forms at the interface from 24 starts. r²SCAN relaxed 2 of those forms, mostly the likeliest to be lowest. The perfect crystal, in a cell of 108 sites, was searched likewise. Throughout, the perfect crystal included, the guest replaces one Al atom. It may prefer another sort of site, which isn't compared here. A guest beside a vacancy wasn't tried, and a large one may lie lower there. Nor was it tried on the sites of the TaN or inside that, where it may lie lower. Relaxations ran to 0.015 eV/Å, looser than the program's default, on 4 k-points with a Gaussian smearing of 0.25 eV. Each energy is a single point on 27 k-points, at a smearing of 0.15 eV, with a search for lower electronic states, extrapolated to no smearing. In those the program solves a few k-points and interpolates to the rest, which isn't its default, and the search's trials take a coarser mesh. The other cells' meshes are about as dense. The other methods are such single points on r²SCAN's lowest structures, scaled to their own volume of Al3Sc: PBEsol (480 eV, lengths × 0.9961) and RPBE (480 eV, lengths × 1.0128). Neighbours are an element's atoms up to 1.25 times as far as its nearest. A Bader charge is left out where the program warned that the basins are ill-defined. A segregation energy is a form's energy less that of the guest's lowest form in the perfect crystal, so a negative one means that the interface binds it. Whether the guest would dissolve or precipitate isn't tested.", "known_errors": "In our tests on 6 cases at interfaces, twice the area moved the lowest segregation energy by 0.04 eV on average (8% of the mean size, and at most 0.11 eV), and the change in the work of separation by 0.07 eV on average (8% of the mean size, and at most 0.18 eV). Harder searches on other potentials found a form over 0.05 eV lower, in the bulk or at the interface, in none of 20 random cases, and on the faces in 4 of 20. None of those tests had a compound wire or SiO2. ", "lab_check": "Too few measurements could be compared to pass or fail our segregation energies at interfaces. Against the only one, a loosely measured enthalpy at Al's interface with Al₂O₃, r²SCAN bound the guest too weakly, by 57% of the measured size.", "clean_interface": {"method": "r²SCAN", "surface_cells_of_wire_and_partner": [1, 4], "angle_between_their_shortest_lattice_vectors_deg": 0.0, "wire_strain_percent": 0, "partner_principal_strains_percent": [-1.6, -1.6], "wire_thickness_A": 14.3, "partner_thickness_A": 11.1, "wire_atoms_in_a_full_layer": 12, "wire_atoms_added_at_the_interface": 0, "wires_outer_layers": [{"atoms": 12, "spacing_from_the_partners_first_layer_A": 2.37}], "pairs_across_the_interface": {"Al-N": {"shortest_A": 3.78}, "Al-Ta": {"shortest_A": 2.82, "within_3.49_A": {"pairs_per_nm2": 31.1, "mean_A": 2.85}}, "Sc-N": {"shortest_A": 4.02}, "Sc-Ta": {"shortest_A": 3.06, "within_4.08_A": {"pairs_per_nm2": 10.4, "mean_A": 3.06}}}, "work_of_separation_J_m2": 4.36, "work_of_parting_one_layer_within_the_wire_J_m2": 2.73, "found_by": "learned potentials' searches over translations and the number of the wire's formula units, with the lowest forms relaxed in r²SCAN. The orientation and termination were chosen, and the interface was kept sharp."}, "in_the_perfect_crystal": [{"form": "in place of Al", "r²SCAN": {"site_without_the_guest": {"neighbours": "4 Sc at a mean 2.89 Å and 8 Al at a mean 2.89 Å", "Voronoi_volume_A3": 17.1}, "guest_to_neighbours_A": {"Sc": [2.77, 2.77, 2.77, 2.77], "Al": [2.94, 2.94, 2.94, 2.94, 2.95, 2.95, 2.95, 2.95]}, "guest_Voronoi_volume_A3": 16.9, "largest_move_of_the_host_A": 0.12, "guest_Bader_charge_e": -1.65}}], "at_the_interface": [{"form": "in place of Al, 1.1 Å from the plane", "such_places_per_nm2": 10.37, "r²SCAN": {"site_without_the_guest": {"neighbours": "3 Ta at a mean 2.85 Å, 6 Al at a mean 2.93 Å, 3 Sc at a mean 2.92 Å and 1 N at a mean 3.78 Å", "Voronoi_volume_A3": 17.4}, "guest_off_that_site_A": 0.31, "guest_to_neighbours_A": {"Ta": [2.61, 2.61, 2.7], "Al": [2.81, 2.81, 3.17, 3.17, 3.37, 3.37], "Sc": [2.83, 2.83, 3.0], "N": [3.52]}, "guest_Voronoi_volume_A3": 17.3, "largest_move_of_the_host_A": 0.12, "segregation_energy_eV": -0.44}}, {"form": "in place of Al, 3.6 Å from the plane", "such_places_per_nm2": 10.37, "r²SCAN": {"site_without_the_guest": {"neighbours": "4 Sc at a mean 2.88 Å and 8 Al at a mean 2.92 Å", "Voronoi_volume_A3": 17.3}, "guest_to_neighbours_A": {"Sc": [2.72, 2.72, 2.76, 2.77], "Al": [2.9, 2.9, 2.93, 2.93, 2.98, 2.98, 3.14, 3.14]}, "guest_Voronoi_volume_A3": 17.1, "largest_move_of_the_host_A": 0.14, "guest_Bader_charge_e": -1.67, "segregation_energy_eV": -0.36}}], "lowest_form": {"segregation_energy_eV": {"r²SCAN": -0.44, "PBEsol": -0.39, "RPBE": -0.35}, "agreement": "The methods agree on the sign. In r²SCAN, PBEsol and RPBE the interface binds the guest. They span 0.09 eV, or 20% of the largest."}, "cohesion": {"method": "The cell is parted between its two materials by 13 Å of vacuum, with a dipole correction, and relaxed. The change in the work of separation is the guest's energy on the faces less that in its lowest form at the interface (Rice and Wang's measure), so a positive one strengthens it and a negative one embrittles it. This is ideal brittle parting, with no plasticity, and it matters only as far as the guest gathers there. r²SCAN relaxed 4 of the potential's forms on the faces. The two materials stay joined at the cell's second interface.", "lab_check": "This sort missed its lab check, of the sign of a guest's effect on adhesion. With the guest in the lowest form that counted on either face, r²SCAN (in some cases r²SCAN+rVV10) had the right sign in 12 of 13 cases where it lowers a measured adhesion, and in 6 of 11 where it raises one (3 of 11 before we found values on oxides' faces unsound, and stopped counting them). With the guest kept on the wire's face those were 9 of 13 and 9 of 11. Most of the measurements are loose, and a bare face can be far more reactive than a real one.", "doubts": ["Some of these results are doubtful; see the notes after them."], "with_the_guest_on_the_face_of_the_wire": {"form": "in place of Al, 0.2 Å beneath the outermost plane of the face of Al3Sc", "r²SCAN": {"site_without_the_guest": {"neighbours": "6 Al at a mean 2.91 Å and 3 Sc at a mean 2.95 Å"}, "guest_to_neighbours_A": {"Al": [2.74, 2.75, 2.8, 2.8, 3.2, 3.2], "Sc": [2.74, 2.75, 2.83]}, "largest_move_of_the_host_A": 0.16, "guest_Bader_charge_e": -1.74, "change_in_work_function_eV": -0.07, "segregation_energy_eV": -1.25}, "change_in_work_of_separation_eV_per_guest": {"r²SCAN": -0.8, "PBEsol": -0.7, "RPBE": -0.74}, "at_this_coverage": {"r²SCAN": {"J_m2": -0.15, "percent_of_the_clean_work": -3.4}}, "agreement": "The methods agree on the sign. In r²SCAN, PBEsol and RPBE it lowers the work of this parting, which isn't the easiest. They span 0.10 eV, or 13% of the largest."}, "with_the_guest_on_the_face_of_the_other_material": {"form": "1.8 Å beyond the outermost plane of the face of TaN, with one Al site left empty on the other face", "r²SCAN": {"site_without_the_guest": {"neighbours": "6 Al at a mean 2.91 Å and 3 Sc at a mean 2.95 Å"}, "guest_to_neighbours_A": {"Ta": [2.49, 2.49, 2.49], "N": [3.27]}, "largest_move_of_the_host_A": 0.21, "guest_Bader_charge_e": -1.06, "change_in_work_function_eV": 0.09, "segregation_energy_eV": -1.82}, "change_in_work_of_separation_eV_per_guest": {"r²SCAN": -1.38, "PBEsol": -0.93, "RPBE": -1.33}, "at_this_coverage": {"r²SCAN": {"J_m2": -0.25, "percent_of_the_clean_work": -5.8}}, "agreement": "The methods agree on the sign. In r²SCAN, PBEsol and RPBE it lowers the work of separation of the interface. They span 0.45 eV, or 33% of the largest."}, "notes_on_the_results": {"doubts": ["In r²SCAN, on the faces, the cell without the guest is magnetic, which may be an artefact.", "The clean Al3Sc parts more easily within itself, so this isn't where the joint would break, and its own atoms may also gain by staying on the other face."]}}, "structure": {"about": "The lowest form at the interface, relaxed in r²SCAN, in Å, from the guest outwards. The interface is normal to z.", "cell": [[8.669, 5.005, 0.0], [-8.669, 5.005, 0.0], [-2.89, 1.668, 25.415]], "atoms": "P 0.00 0.00 0.00; Ta 1.44 0.65 2.08; Ta -1.44 0.65 2.08; Ta 0.00 -1.86 1.96; Al 1.46 2.38 -0.27; Al -1.46 2.38 -0.27; Sc 2.78 -0.20 -0.50; Sc -2.78 -0.20 -0.50; Sc 0.00 1.41 -2.64; Al 1.51 -2.77 -0.28; Al -1.51 -2.77 -0.28; Al 1.46 -1.08 -2.84; Al -1.46 -1.08 -2.84; N 0.00 -0.20 3.51; Ta 0.00 3.15 2.07; Ta 2.89 -1.85 2.07; Ta -2.89 -1.86 2.07; Al 2.88 1.48 -2.76; Al -2.88 1.48 -2.75; N 1.45 2.31 3.52; N -1.45 2.31 3.52; Al 0.00 -3.51 -2.77; N 2.89 -0.19 3.53; N -2.89 -0.19 3.53; N 1.44 -2.69 3.51; N -1.44 -2.69 3.51; Ta 2.89 3.15 2.00; Ta -2.89 3.15 2.00; Ta 4.33 0.64 2.06; Ta -4.33 0.64 2.06; Sc 0.00 4.82 -0.50; Al 4.35 2.29 -0.27; Al -4.35 2.29 -0.27; Al 1.45 3.95 -2.77; Ta 1.44 0.64 4.96; Ta -1.45 0.64 4.96; Al 4.35 -1.05 -2.75; Al -4.35 -1.05 -2.75; Ta 0.00 -1.86 4.94; Sc 2.90 -3.55 -2.75; Al 1.43 0.63 -5.13; Al -1.44 0.63 -5.13; Sc 0.00 -1.88 -5.15; Al 5.74 -0.16 -0.26; Al -5.74 -0.16 -0.26; Ta 0.00 3.14 4.96; N 0.00 4.81 3.53; Al 0.00 3.12 -5.11; Ta 2.89 -1.86 4.96; Ta -2.89 -1.86 4.96; N 4.33 2.31 3.51; N -4.33 2.31 3.51; Al 2.89 -1.88 -5.13; Al -2.90 -1.88 -5.13; N 0.00 -0.20 6.41; Ta 2.89 3.14 4.95; Ta -2.89 3.14 4.95; Sc 5.77 1.46 -2.75; Ta 4.33 0.64 4.96; Ta -4.34 0.64 4.96; Sc 2.89 3.13 -5.12; Al 4.33 0.62 -5.13; Al -4.33 0.62 -5.13; N 5.78 -0.20 3.51; N -5.78 -0.20 3.51; Al 1.45 -4.38 -5.13; N 1.45 2.31 6.41; N -1.45 2.31 6.41; N 2.89 -0.19 6.41; N -2.89 -0.19 6.41; N 1.44 -2.69 6.41; N -1.44 -2.69 6.41; Al 0.00 -0.20 -7.49; Ta 7.22 0.64 2.07; Ta -7.22 0.64 2.07; Al 7.21 -1.05 -2.77; Sc 5.78 -1.88 -5.12; Al -1.44 2.29 -7.48; Al 1.44 2.29 -7.48; N 0.00 4.81 6.41; Ta 1.44 0.64 7.86; Ta -1.45 0.64 7.86; Sc 2.89 -0.21 -7.51; Sc -2.89 -0.21 -7.51; N 4.33 2.31 6.41; N -4.33 2.31 6.41; Ta 0.00 -1.86 7.86; Al 1.45 -2.71 -7.49; Al -1.46 -2.71 -7.49; Ta 0.00 3.14 7.86; Ta 2.89 -1.86 7.86; Ta -2.89 -1.86 7.86; N 5.78 -0.20 6.41; N -5.78 -0.20 6.41; Ta 7.22 0.64 4.96; Ta -7.23 0.64 4.96; Al 7.22 0.62 -5.13; Ta 2.89 3.14 7.86; Ta -2.89 3.14 7.86; Al 4.33 2.29 -7.49; Ta 4.33 0.64 7.86; Ta -4.34 0.64 7.86; Al 4.33 -2.71 -7.49; N 0.00 -0.20 9.30; Al 5.78 -0.20 -7.49; Al -5.78 -0.20 -7.49; N 1.45 2.31 9.30; N -1.45 2.31 9.30; N 2.89 -0.20 9.30; N -2.89 -0.20 9.30; N 1.44 -2.69 9.30; N -1.44 -2.69 9.30; Sc 0.00 1.47 -9.88; Al 1.46 -1.02 -9.86; Al -1.47 -1.02 -9.86; Al 2.89 1.44 -9.86; Al -2.89 1.44 -9.86; N 0.00 4.81 9.30; Al 0.00 -3.57 -9.86; N 4.33 2.31 9.30; N -4.33 2.31 9.30; Ta 7.22 0.64 7.86; Ta -7.23 0.64 7.86; Al 1.42 3.98 -9.86; Al 4.31 -1.02 -9.86; Al -4.32 -1.02 -9.86; Ta 1.44 0.64 10.76; Ta -1.44 0.64 10.76; Sc 2.89 -3.54 -9.89; N 5.78 -0.20 9.30; N -5.78 -0.20 9.30; Ta 0.00 -1.86 10.80; Ta 0.00 3.14 10.76; Ta 2.89 -1.87 10.76; Ta -2.89 -1.87 10.76; Sc 8.67 -0.21 -7.51; Sc 5.78 1.47 -9.89; Ta 4.34 0.64 10.76; Ta -4.34 0.64 10.76; Ta 2.89 3.14 10.80; Ta -2.89 3.14 10.80; Al 7.24 -1.03 -9.86; Sc 0.00 -1.86 -12.14; Al 1.50 0.61 -12.34; Al -1.50 0.61 -12.34; Al 0.00 3.21 -12.34; Al 2.89 -1.80 -12.34; Al -2.89 -1.80 -12.34; Sc 2.89 3.14 -12.14; Ta 7.22 0.64 10.76; Ta -7.22 0.64 10.76; Al 4.28 0.61 -12.34; Al -4.28 0.61 -12.34; Al 1.39 -4.40 -12.34; Sc 5.78 -1.86 -12.14; Al 7.28 0.61 -12.34"}, "run_times": ["relaxations with the learned potential PET-MAD, which propose the guest's sites, 3 runs (108 to 156 atoms): 75 to 134 s each on 16 vCPUs (AMD EPYC, Intel Xeon).", "r²SCAN relaxation, 12 runs (108 to 156 atoms): 79 to 1,834 s each on 8 vCPUs (AMD EPYC, Intel Xeon).", "r²SCAN single point, with a search for lower electronic states, in the DFT code, 2 runs (108 atoms): 355 to 493 s each on 8 vCPUs (AMD EPYC, Intel Xeon).", "PBEsol stresses of the perfect crystal, for its lattice, in the DFT code (4 atoms): 5 s on 16 vCPUs (AMD EPYC).", "PBEsol single point, with a search for lower electronic states, in the DFT code, 2 runs (108 atoms): 109 to 137 s each on 8 vCPUs (AMD EPYC, Intel Xeon).", "RPBE stresses of the perfect crystal, for its lattice, in the DFT code (4 atoms): 5 s on 16 vCPUs (AMD EPYC).", "RPBE single point, with a search for lower electronic states, in the DFT code, 2 runs (108 atoms): 166 to 265 s each on 8 vCPUs (AMD EPYC, Intel Xeon).", "r²SCAN single point, with a search for lower electronic states, in the DFT code, 3 runs (156 atoms): 846 to 977 s each on 16 vCPUs (AMD EPYC, Intel Xeon).", "PBEsol single point, with a search for lower electronic states, in the DFT code, 2 runs (156 atoms): 430 to 716 s each on 16 vCPUs (Intel Xeon).", "RPBE single point, with a search for lower electronic states, in the DFT code, 2 runs (156 atoms): 413 to 567 s each on 16 vCPUs (AMD EPYC).", "r²SCAN single point, with a search for lower electronic states, in the DFT code (156 atoms): 251 s on one H200.", "r²SCAN single point, with a search for lower electronic states, in the DFT code, 2 runs (156 atoms): 121 to 285 s each on one H100.", "PBEsol single point, with a search for lower electronic states, in the DFT code, 2 runs (156 atoms): 42 to 43 s each on one H100.", "PBEsol single point, with a search for lower electronic states, in the DFT code (156 atoms): 45 s on one H200.", "RPBE single point, with a search for lower electronic states, in the DFT code, 2 runs (156 atoms): 43 to 47 s each on one H100.", "RPBE single point, with a search for lower electronic states, in the DFT code (156 atoms): 47 s on one H200."]}